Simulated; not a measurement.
{"step": "ring-C6* → chain-C6*", "abbreviations": {"ring-C6": "a ring of bare carbon atoms, C6", "chain-C6": "a chain of bare carbon atoms, C6"}, "face": "NiSi(111)", "about": "Part of a survey of atoms and small clusters of C, B, Si and P, some with N or O, which a precursor or co-reactant might leave in the thermal atomic layer deposition of NiSi on itself. The slab was cut from the crystal at rev-vdW-DF2's lattice (a = 5.156, b = 3.364, c = 5.600 Å), and is 8.2 Å thick, with its lowest 57% of atoms held and Ni and Si outermost. In rev-vdW-DF2 it had the lowest surface energy, by only 1 to 3%, of 39 endings of 9 low-index faces that aren't polar, each in its smallest cell, at chemical potentials midway between those of the film's equilibria with its two neighbouring solids. In rev-vdW-DF2's tests of this slab with Cl, CO and an adatom, a finer k-mesh than the energies' moved an energy of adsorption by up to 0.01 eV (0.8%), a wider cell (where the site was the same) by 0.009 eV (0.7%), and more held layers by 0.03 eV (2.3%), where the percentages are of those energies' mean size.", "method": "Plane-wave PAW DFT in our DFT code. rev-vdW-DF2 made the structures and vibrations, from starts that learned potentials proposed, and r²SCAN+rVV10, optB88-vdW and RPBE are single points on those structures. optB88-vdW is close kin to rev-vdW-DF2, so their agreement shows little, and RPBE has no dispersion, so it binds large fragments too weakly. A star marks what is adsorbed. Each fragment is alone in its cell on a clean face, where a film that grows is crowded and rough. Energies are electronic, with no zero-point energy unless they say so. The slab is Ni42Si48, with its lowest 51 atoms held, in a cell of 1.16 nm² by 22.5 Å, with a dipole correction. Its k-mesh is 2×2 shifted for structures and 3×3 shifted for energies, which are extrapolated from a Gaussian smearing of 0.2 eV. Each energy had a search for lower electronic states. rev-vdW-DF2's also tested for a magnet, and the other methods have spin only where it found one. Wavenumbers are with the slab held still, so by the reduced mass the stretch of a bond to one of its atoms is too low, by up to about half where that atom is much the lighter. Reactants and products are each at their lowest found, and apart, from runs that aren't among those timed here. Atoms count as bonded within 1.22 times the sum of their covalent radii plus 0.1 Å, and hollows of different stacking aren't told apart.", "search": "The learned potential PET-MAD began 18 scans and 40 guesses with the bonds half made, and refined the lowest, which it also tried at 24 other places. Another learned potential climbed from 32 copies of the lowest tops. DFT tried 2 of the lowest paths, and a lower one may exist. Moves between sites and conformers are taken to be faster than the step. One calculator jumped between all these structures, which is the likely cause of any warning on its trajectory's energy.", "known_errors": ["Against 15 barriers of small molecules on Ru, Rh, Ir and NiAl, derived from measurements (three are those of functionals that match molecular beams, one of them RPBE), the mean absolute error was 0.41 eV (46% of the mean size) in rev-vdW-DF2, 0.50 (55%) in r²SCAN+rVV10, 0.35 (39%) in optB88-vdW and 0.16 (18%) in RPBE. On average rev-vdW-DF2 put the 7 from the gas 0.56 eV (77%) too low, the 5 splittings on the surface 0.29 eV (31%) too low and the 3 recombinations 0.28 eV (22%) too high. In rev-vdW-DF2, 29 differences between them of over 0.2 eV (0.87 on average) were 58% off, and 86% had the right sign. So rev-vdW-DF2 missed our pass mark (0.2 eV and 25%, with differences under 50% off and 85% right in sign). RPBE met it. Trends between faces are barely tested. No measured case had a halogen, a precursor or a large ligand, or was on Mo or a silicide.", "No measured case had B, Si, P, a bare cluster or a C–C scission, and the error in an energy of formation grows with each atom.", "A random 162 steps were searched again on PET-MAD alone, about three times as hard and from another seed. In rev-vdW-DF2 its top was over 0.1 eV lower (about 14% of a typical barrier) in 24, and that much higher in 11. Only 10 of the lower ones were converged saddles that lead to the products, and those were at most 0.5 eV lower.", "As a test of the program alone, VASP made r²SCAN+rVV10 single points on the same structures for 1099 steps of smaller fragments without spin. Its barriers differed from our DFT code's by a mean 0.004 eV (0.6% of their mean size), and by at most 0.03."], "outcome": "The top is a saddle that was converged on DFT's forces, with a negative curvature along its mode. DFT relaxations from its two sides gave the structures before and after it. Those could stop at 0.05 eV/Å, so either may be a shelf and no true minimum.", "top_above_the_reactants_eV": {"rev-vdW-DF2": 2.18, "r²SCAN+rVV10": 2.14, "optB88-vdW": 2.13, "RPBE": 2.23, "range": "0.10 eV, 5% of their mean size (0.05 eV without RPBE)"}, "reaction_energy_eV": {"rev-vdW-DF2": 0.82, "r²SCAN+rVV10": 0.64, "optB88-vdW": 0.7, "RPBE": 1.12, "range": "0.48 eV, 59% of their mean size (0.18 eV without RPBE)", "signs": "agree"}, "rates": {"about": "By transition-state theory, at kT/h over the highest in free energy of the top and the two sides, with no tunnelling, diffusion or count of equivalent paths. Where two fragments meet, a constant is per site, and is to be multiplied by both coverages. The adsorbate's atoms vibrate harmonically on a rigid slab, with imaginary modes and those under 50 cm⁻¹ raised to that, which understates the entropy of what is loosely bound.", "°C": [200, 300, 400], "forward": {"rev-vdW-DF2_zero_point_change_to_the_top_eV": -0.1, "rev-vdW-DF2_prefactor_over_the_top_at_300_°C_per_s": "4.8e+13", "log10_rate_constant_per_s": {"rev-vdW-DF2": [-8.6, -4.6, -1.7], "r²SCAN+rVV10": [-8.1, -4.2, -1.4], "optB88-vdW": [-8.1, -4.2, -1.4], "RPBE": [-9.2, -5.0, -2.2], "range": [1.1, 0.8, 0.8], "range_without_RPBE": [0.5, 0.4, 0.3]}}, "backward": {"rev-vdW-DF2_zero_point_change_to_the_top_eV": -0.08, "rev-vdW-DF2_prefactor_over_the_top_at_300_°C_per_s": "2.6e+13", "log10_rate_constant_per_s": {"rev-vdW-DF2": [-0.4, 2.1, 3.9], "r²SCAN+rVV10": [-1.8, 0.9, 2.8], "optB88-vdW": [-1.2, 1.5, 3.3], "RPBE": [2.3, 4.3, 5.7], "range": [4.1, 3.4, 2.9], "range_without_RPBE": [1.4, 1.2, 1.1]}}}, "in_rev-vdW-DF2": {"apart": {"ring-C6*": "C to 1 Ni and 1 Si (×4); C to 1 Si (×2)", "chain-C6*": "C to 1 Ni and 2 Si; C to 1 Ni and 1 Si (×3); C to 2 Ni; C to 2 Ni and 1 Si"}, "along_the_path": {"before": {"eV_against_the_top_on_the_structures_mesh": -1.72, "parting_C1–C6_Å": 1.43, "bonded": "C to 1 Si (×3); C to 1 Ni and 1 Si (×2); C to 2 Ni"}, "top": {"eV_against_the_top_on_the_structures_mesh": 0.0, "parting_C1–C6_Å": 2.32, "bonded": "C to 1 Si (×3); C to 1 Ni and 1 Si; C to 1 Ni; C to 2 Ni"}, "after": {"eV_against_the_top_on_the_structures_mesh": -0.63, "parting_C1–C6_Å": 3.83, "bonded": "C to 2 Si; C to 1 Si (×2); C to 1 Ni and 1 Si; C to 1 Ni; C to 2 Ni and 1 Si"}}, "at_the_top": {"bonds_to_the_slab_Å": {"C1–Si(s)": [1.86], "C2–Si(s)": [1.94], "C3–Si(s)": [1.87], "C4–Si(s)": [1.94], "C4–Ni(s)": [2.29], "C5–Ni(s)": [2.07], "C6–Ni(s)": [1.87, 2.2]}, "own_bonds_Å": {"C1–C2": 1.34, "C2–C3": 1.44, "C3–C4": 1.44, "C4–C5": 1.39, "C5–C6": 1.29}, "bader_charge_e": -3.07, "bader_charges_e": {"C1": -0.73, "C2": -0.58, "C3": -0.64, "C4": -0.55, "C5": -0.33, "C6": -0.24}, "work_function_eV": {"clean": 4.92, "with_it": 5.01}, "d_band_centre_of_the_bonded_atoms_when_clean_eV": -1.96, "largest_move_of_a_slab_atom_Å": 1.54, "wavenumbers_cm-1": "210i 195 246 254 297 342 374 421 461 470 546 631 796 1002 1075 1194 1426 1752", "structure_Å": "C1 0.00 0.00 0.94; C2 -0.03 -1.34 0.93; C3 -1.15 -2.22 1.08; C4 -2.42 -1.53 1.16; C5 -2.38 -0.18 1.45; C6 -2.06 1.05 1.21; Si(s) 0.05 1.20 -0.48; Si(s) 1.39 -1.80 -0.32; Si(s) -1.12 -3.86 0.19; Ni(s) -2.51 -0.09 -0.61; Si(s) -3.71 -2.06 -0.18; Ni(s) -1.94 2.37 -0.11"}}, "doubts": ["Some of these results are doubtful; see the notes after them."], "notes_on_the_results": {"doubts": ["ring-C6* moves an atom of the slab by 1.54 Å, so it doesn't simply lie on the face as that was cut.", "chain-C6* moves an atom of the slab by 1.08 Å, so it doesn't simply lie on the face as that was cut.", "The top moves an atom of the slab by 1.54 Å, so it doesn't simply lie on the face as that was cut."]}, "run_times": ["a search for a fragment's poses with the learned potential PET-MAD (96 atoms): 1,158 s on 16 vCPUs (Intel Xeon).", "a search for a step's saddles with the learned potential PET-MAD (96 atoms): 988 s on 16 vCPUs (Intel Xeon).", "rev-vdW-DF2 search for a saddle and its ends in our DFT code, with the learned potential PET-MAD choosing the steps, 2 runs (96 atoms): 460 to 482 s each on 16 vCPUs (AMD EPYC).", "rev-vdW-DF2 relaxation of a slab in our DFT code (90 atoms): 40 s on 16 vCPUs (AMD EPYC).", "rev-vdW-DF2 single point on a slab in our DFT code, with a search for lower electronic states, 3 runs (90 to 96 atoms): 17 to 251 s each on 16 vCPUs (AMD EPYC).", "r²SCAN+rVV10 single point on a slab in our DFT code, with a search for lower electronic states, 2 runs (90 to 96 atoms): 106 to 510 s each on 16 vCPUs (AMD EPYC, Intel Xeon).", "optB88-vdW single point on a slab in our DFT code, with a search for lower electronic states, 2 runs (90 to 96 atoms): 37 to 81 s each on 16 vCPUs (AMD EPYC, Intel Xeon).", "RPBE single point on a slab in our DFT code, with a search for lower electronic states, 2 runs (90 to 96 atoms): 27 to 118 s each on 16 vCPUs (AMD EPYC, Intel Xeon).", "searches for saddles and their ends with a learned potential, and not DFT (96 atoms): 13 s on one shared H100.", "rev-vdW-DF2 force constants of an adsorbate by finite differences in our DFT code (96 atoms): 667 s on 16 vCPUs (Intel Xeon)."]}